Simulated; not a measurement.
{"formula": "BaLaTe2", "space_group": "P6_3/mmc", "property": "Bader charges", "method": {"name": "r²SCAN+rVV10, with Bader's analysis of the density", "program": "our DFT code", "known_error": "In our tests on over 100 crystals, our DFT code's and VASP's mean charges of an element differed by 0.01 e in the median, and by about 0.3 e at most, in perchlorates, where our DFT code's match a calculation with all the electrons."}, "notes": ["A Bader charge is not an oxidation state: in a salt it's usually smaller, and in an alloy it also counts how the atoms share the space.", "Our own script averages the atoms' charges, and gives any maximum of the density on a bond between two like atoms of a non-metal or metalloid to those atoms.", "Electrons between the atoms, as in an electride, count as an atom's unless the density has a maximum there.", "The values leave out spin–orbit coupling."], "caution": "The crystal's structure or ground state is in some doubt; see the notes after the results.", "structure": {"cell": {"a": 4.654, "c": 16.069}, "sites": [["Ba", "2c", "1/3", "2/3", 0.25], ["La", "2a", 0, 0, 0], ["Te", "4f", "1/3", "2/3", 0.6143]], "relaxed_in": "r²SCAN+rVV10", "starting_structure": "a calculated one from the Alexandria database"}, "values": {"mean_charges_e": {"Ba": 1.27, "La": 1.6, "Te": -1.43}, "mean_basin_volumes_Å3": {"Ba": 30.7, "La": 25.0, "Te": 47.5}}, "ground_state": {"method": "r²SCAN+rVV10", "program": "our DFT code", "energy_above_hull_meV_per_atom": 50, "magnetic_order": "none"}, "notes_on_the_results": {"notes": ["The remaining notes are on the crystal's structure and ground state.", "Another structure of this formula, one from Alexandria in space group R-3m, lies 23 meV per atom below the crystal."]}, "run_times": {"this_property": ["Our DFT code, r²SCAN+rVV10 single point with Bader charges (8 atoms, 363 k-points): 40 s on 4 vCPUs (Intel Xeon)."]}}